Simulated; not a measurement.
{"formula": "LaSiBO5", "space_group": "P3_1", "property": "point defect", "of": {"defect": "La vacancy"}, "method": {"name": "r²SCAN supercell at one k-point, searched from several starting structures in PBEsol, corrected for its size, and set against HSE06's band edges", "program": "VASP 6.6.1, with our DFT code for the band edges and the permittivity, and pydefect 0.10.1 for the correction"}, "notes": ["Charges from +3 to −3 were calculated, in a supercell of 72 atoms whose images lie 9.6 Å apart. There, at one mean-value k-point, away from Γ, VASP relaxed 60 defect structures with PBEsol, and then, with r²SCAN, the best at each charge that the defect held. A relaxation stops, often at its first step in the second functional, once it is predicted to gain under 4 meV more in the first or 8 meV in the second, and that gain is counted. One that runs out of steps may have up to 50 meV left. The size correction (after Kumagai and Oba) uses a static permittivity of 10.4 to 11.8 by axis.", "Only the nearest neighbours are listed, so longer bonds may be left out.", "The remaining notes are on the crystal's structure and ground state.", "The gap in r²SCAN is typically 20 to 30% too narrow, by our tests."], "caution": "Some of these results are doubtful; see the notes after them.", "structure": {"cell": {"a": 6.89, "c": 6.738}, "sites": [["La", "3a", -0.0008, 0.4093, 0], ["Si", "3a", -0.002, 0.4135, 0.5016], ["B", "3a", 0.1011, 0.1133, 0.3123], ["O", "3a", -0.0513, 0.9476, 0.4518], ["O", "3a", 0.1348, 0.6068, 0.6611], ["O", "3a", 0.1532, 0.3465, 0.361], ["O", "3a", 0.3324, 0.1414, 0.3137], ["O", "3a", 0.5458, 0.3987, 0.6716]], "relaxed_in": "r²SCAN", "starting_structure": "a measured one from the Crystallography Open Database"}, "values": {"stable_charges": null, "transition_levels": null, "formation_energy_with_fermi_level_at_valence_band_top_eV": null, "formation_energy_with_fermi_level_in_mid_gap_eV": null}, "ground_state": {"method": "r²SCAN", "program": "our DFT code", "energy_above_hull_meV_per_atom": 0, "magnetic_order": "none"}, "notes_on_the_results": {"notes": ["The band edges are HSE06's, by our DFT code, 7.2 eV apart. Aligned by the mean electrostatic potential, HSE06's valence-band top lies 0.86 eV below r²SCAN's, and its conduction-band bottom 1.05 eV above r²SCAN's, whose gap is 5.28 eV with the supercell's settings. Unless it is said below, a deep level stays put while those edges move, so its depth changes by that edge's shift.", "The defect's levels aren't settled, since at a charge of 0 the whole cell rearranged. Started from the same rearrangement, the perfect supercell gains nothing that matters in PBEsol, so the rearrangement is the defect's own, and reaches too far for this cell.", "The study goes on without counting those runs of the defect, so none of the numbers below is settled. That leaves no calculated state at a charge of 0, though one there may be stable. It may lie far lower, so any formation energy below may be far too high, and any charge beyond those that were calculated is a guess. As the Fermi level rises through the gap, the defect's charge goes from +1 to −2, then −3. (+1/−2) isn't settled: at a charge of 0, a state that holds its hole may be missing. The charge of +1 may not be stable at all, since the state at a charge of 0 may lie lower. (−2/−3) lies 2.15 eV above the valence-band top and 5.02 eV below the conduction-band bottom: its hole traps itself on a single O (one with 1 La and 1 Si neighbours). That comes from the closed shell's own orbital, counted from the band edge, which avoids the self-interaction that spreads such a carrier. This level moves with that edge, so HSE06's shift is no part of its depth.", "At a charge of −3, its 9 nearest O (at first 2.41 to 2.77 Å away) move by up to 0.4 Å outwards. At a charge of +1, one O atom nearby moves 2.4 Å, into the empty site, and then has 2 O at 1.42 to 1.51 Å. At a charge of −2 the defect has the trapped hole. 78% of its orbital is on one O, with 12% on another O nearby. The first O's bond to Si, of 1.58 Å, lengthens by 0.05 Å, and its bond to La, of 2.36 Å, lengthens by 0.38 Å. The O moves 0.22 Å relative to those neighbours.", "Formation energy, not settled: 0.59 eV with the Fermi level in mid-gap (5.32 eV at the valence-band top and −10.18 eV at the conduction-band bottom), under the conditions of growth that favour the defect most, with a chemical potential, counted from the element at 0 K, of −8.79 eV for La, in equilibrium with O₂ gas at 1000 K and 1 bar, solid SiO₂ from the Materials Project and solid La₄B₁₄O₂₇ from the Materials Project. Under the conditions that favour it least, it costs 5.44 eV more. Where the energy is below zero, the defect would form until it had moved the Fermi level.", "At a charge of −2 the defect can capture an electron from the conduction-band bottom, which frees 5.02 eV. Its luminescence isn't settled, since its levels aren't, so these numbers are only for information. The atoms then move, by 3.9 amu^½ Å in mass-weighted distance, and give 1.58 eV to phonons, so the emission peaks at 3.45 eV. Of that relaxation, 0.46 eV is the correction for the cell's size, mostly for the ions' polarisation beyond it. The motion and its forces are only those within the cell. By the forces that set off that motion, the phonons' mean energy is 70 meV, and so the Huang–Rhys factor is 23. That makes the band 0.78 eV wide at half its height in the cold, and 0.83 eV at 300 K. The two states' parabolas cross 1.9 eV up, which is the classical barrier to capture without light. Any error in HSE06's gap passes into these energies.", "At a charge of +1 and −1 at least one starting structure didn't settle, or rearranged the whole cell, and is left out. At a charge of −1 or above, the vacancy's holes can bond the anions around it in many ways. So further starting structures brought those anions together, or moved one towards the empty site. The most promising new structures, if any, were also relaxed in r²SCAN, and count where it finds them clearly lower. A still lower one isn't ruled out. Much of the conduction-band bottom lies on La, whose 4f levels r²SCAN misplaces, so the defect's levels are less sure than usual.", "These further numbers aren't settled. A state at a charge of 0 isn't counted, since the whole cell rearranged. If it is counted, then by r²SCAN's own states, at +2, +1, 0, −1 and −3, without the trapped one, the metastable (0/−1) lies 1.19 eV above the valence-band top, (+1/−1) lies 1.38 eV above the valence-band top and the uncounted state at a charge of 0 misses being stable by 0.18 eV.", "The remaining notes are on the crystal's structure and ground state.", "The crystal's relaxation moved far from the starting structure."], "on_the_method": {"known_error": "This sort of defect wasn't checked systematically, but donors' levels deeper than 0.1 eV were 0.4 eV from measured ones on average, and anion vacancies' 0.6 eV; formation energies were 0.5 eV off for Schottky and Frenkel pairs, nearly all in halides, and a like calculation of neutral oxygen vacancies was 0.8 eV off."}}, "run_times": {"this_property": ["Our DFT code, r²SCAN single point (24 atoms, 4×4×4 k-mesh): 14 s on 4 vCPUs (AMD EPYC).", "Our DFT code, HSE06 single point with band energies (24 atoms, 18 k-points, bands at 6 k-points): 1.7 min on 16 vCPUs (AMD EPYC).", "Our DFT code, r²SCAN single point with band energies (24 atoms, 81 k-points, bands at 4 k-points): 20 s on 4 vCPUs (AMD EPYC).", "Our DFT code, r²SCAN DFPT Γ-point phonons, permittivity and Born charges with their ground state (24 atoms, 4×4×4 k-mesh, further k-points of its own for the field's response): 64 s on 16 vCPUs (AMD EPYC).", "pydefect, finite-size charge corrections, 72 runs: 2 to 7 s each on 4 vCPUs, summing to 2.8 min.", "Its runs, timed or not, include those on the perfect crystal, and any on an element, but not those behind its hull of competing phases."]}}